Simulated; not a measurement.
{"formula": "Na4Au2BiSb", "space_group": "Amm2", "property": "spin–orbit splittings at the band edges", "method": {"name": "r²SCAN with spin–orbit coupling", "program": "dft", "known_error": "In our tests on 11 semiconductors with no atom heavier than tellurium, r²SCAN's split-off energies were typically 5% under the measured ones (in Carrier and Wei, arXiv:cond-mat/0403409), while its gaps are usually too narrow, and its spin splittings have had only one test against measurement (Sakano et al., arXiv:1205.3005)."}, "notes": ["The bands, and so the gap, were made self-consistent with spin–orbit coupling, with no atom moved.", "Coordinates of k are in the reciprocal axes of the conventional cell.", "The remaining notes are on the crystal's structure and ground state.", "The ground state's two gaps alone don't show whether spin–orbit coupling has inverted the bands.", "Without spin–orbit coupling, the gap in r²SCAN+rVV10 of a compound of Pb, Bi or Po can be far wider than the real one, as it is in PbTe and Bi₂Te₃.", "With spin–orbit coupling a gap in r²SCAN+rVV10 is usually too narrow, unless the bands are inverted, so it needn't be nearer the real one than the gap without."], "caution": "Some of these results are doubtful; see the notes after them.", "values": {"r²SCAN_gap_without_the_coupling_eV": 0.55, "r²SCAN_gap_with_the_coupling_eV": 0.32, "valence_top_at": "near k = (0.01, 0.99, 0.01)", "conduction_bottom_at": "Γ", "valence_spin_splitting_meV": 13, "valence_spin_splitting_coefficient_α_eV_Å": 0.57, "conduction_spin_splitting_meV": 0, "conduction_spin_splitting_coefficient_α_eV_Å": 0.06}, "structure": {"cell": {"a": 5.835, "b": 9.261, "c": 7.58}, "sites": [["Na", "4d", 0, 0.1777, 0], ["Na", "4e", 0.5, 0.1807, 0.3353], ["Au", "4c", 0.2495, 0, 0.6772], ["Bi", "2a", 0, 0, 0.3671], ["Sb", "2b", 0.5, 0, 0.9729]], "relaxed_in": "r²SCAN+rVV10", "starting_structure": "a calculated one from the Open Quantum Materials Database"}, "ground_state": {"method": "r²SCAN+rVV10", "program": "dft", "energy_above_hull_meV_per_atom": 2, "magnetic_order": "none"}, "notes_on_the_results": {"notes": ["In so narrow a gap the coupling may have inverted the bands, which this calculation doesn't check.", "Without the coupling, neither edge is a threefold level that lies clear of the other bands, so no split-off energy is given.", "Spins at the valence edge: the band's two branches lie 13 meV apart. The edge lies 0.013 Å⁻¹ from the zone-boundary point k = (0, 1, 0), where time reversal makes them meet, and 2.6 meV higher than the band there. Near that point they part by 2αk, with a linear coefficient α of 0.57 eV Å along [1 0 0], 0.47 along [0 1 0], and next to nothing at right angles to both. The spins circle round the point at right angles to k, in Rashba's pattern. Their component along any one axis makes up at most 57% of their squared length, with each direction of k weighted by its splitting squared. Rashba's pattern makes up 100% of the spins' squared length, with the same weights.", "Spins at the conduction edge: the band's two branches lie within 1 meV of each other. Near Γ they part by 2αk, with a linear coefficient α of 0.06 eV Å along [0 1 0] and next to nothing across it. The spins keep mostly to one axis, along [1 0 0]. Their component along it makes up 99% of their squared length, with each direction of k weighted by its splitting squared. Rashba's pattern makes up 38% of the spins' squared length, with the same weights."]}, "run_times": {"this_property": ["r²SCAN single point, 2 runs (8 atoms): 10 s (48 k-points) and 25 s (192 k-points) on 4 vCPUs (Intel Xeon).", "r²SCAN single point with band energies, 2 runs (8 atoms, 120 k-points): 36 s (bands at 62 k-points) and 41 s (bands at 118 k-points) on 4 vCPUs (Intel Xeon).", "r²SCAN+SOC single point with band energies (8 atoms, 105 k-points, with a search for the band edges over many further k-points): 29 s on 16 vCPUs (Intel Xeon).", "Together these used 15 vCPU-minutes."]}}